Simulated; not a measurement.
{"formula": "Cu2V2O7", "space_group": "C2/m", "property": "magnetic ordering temperature, exchange couplings and magnons", "method": {"name": "r²SCAN+U (U = 3 eV on Cu and 1 eV on V) fit to collinear orders' energies, with a classical Monte Carlo", "program": "The DFT code and UppASD 6.0.2", "known_error": "Our tests had too few crystals with such spins to give its error."}, "notes": ["The couplings are from the energies of collinear orders, with the relaxed crystal held. 20 runs were made, in cells of up to 22 atoms. The k-meshes have 30 to 60 points.", "Without a U, this fit gave KCuF₃ five times its measured temperature, so with spins on Cu its temperatures may be far too high.", "The Curie–Weiss temperature is much rougher than an ordering temperature, and can have the wrong sign where couplings compete.", "A coupling's neighbours are the number of such pairs that an atom of its first site has, on average.", "With the same couplings, quantum spins S would have mean-field and Curie–Weiss temperatures (S + 1)/S times as large as these classical ones.", "With a U the couplings and magnons may still be too strong. Classical spins order too low, which can hide that in the temperature.", "The remaining notes are on the crystal's structure and ground state.", "In our tests on ten oxides and oxychlorides of divalent Cu, the gap in r²SCAN with a U missed measured ones by 0.4 eV on average, and was from 1.0 too narrow to 0.4 too wide.", "r²SCAN+U can choose the wrong magnetic order, or give one to a crystal that really has none."], "caution": "Some of these results are doubtful; see the notes after them.", "values": {"neel_temperature_K": 16, "mean_field_temperature_K": 28, "curie_weiss_temperature_K": -18, "model_keeps_the_order": true, "magnon_bandwidth_meV": 15, "fastest_magnon_speed_km_per_s": 9.2, "mean_spins_with_what_they_induce_μB": {"Cu": 1.0}, "chief_couplings": [{"pair": "Cu–Cu", "distance_Å": 2.94, "neighbours": 1, "spins": "opposed", "J_meV": 1.44}, {"pair": "Cu–Cu", "distance_Å": 3.91, "neighbours": 2, "spins": "opposed", "J_meV": -0.18}, {"pair": "Cu–Cu", "distance_Å": 5.09, "neighbours": 2, "spins": "parallel", "J_meV": -0.04}, {"pair": "Cu–Cu", "distance_Å": 5.16, "neighbours": 2, "spins": "opposed", "J_meV": -2.32}, {"pair": "Cu–Cu", "distance_Å": 5.26, "neighbours": 1, "spins": "opposed", "J_meV": -1.59}, {"pair": "Cu–Cu", "distance_Å": 5.54, "neighbours": 4, "spins": "parallel", "J_meV": 0.07}, {"pair": "Cu–Cu", "distance_Å": 5.88, "neighbours": 2, "spins": "opposed", "J_meV": -0.03}, {"pair": "Cu–Cu", "distance_Å": 6.49, "neighbours": 4, "spins": "parallel", "J_meV": 0.25}, {"pair": "Cu–Cu", "distance_Å": 7.32, "neighbours": 2, "spins": "opposed", "J_meV": -0.36}]}, "measured": ["Measured on Cu2V2O7 (Fdd2): Néel temperature 35 K (from the magnetisation, on a polycrystal)."], "structure": {"cell": {"a": 7.472, "b": 8.193, "c": 5.094, "beta": 112.57}, "sites": [["Cu", "4g", 0, 0.3207, 0], ["V", "4i", 0.2032, 0, 0.4089], ["O", "2c", 0, 0, 0.5], ["O", "4i", 0.4051, 0, 0.7311], ["O", "8j", 0.1938, 0.1671, 0.2154]], "relaxed_in": "r²SCAN+U (U = 3 eV on Cu and 1 eV on V)", "starting_structure": "a calculated one from the Alexandria database"}, "ground_state": {"method": "r²SCAN+U", "program": "dft", "energy_above_hull_meV_per_atom": 16, "magnetic_order": "antiferromagnetic"}, "notes_on_the_results": {"notes": ["They are fitted to E = −Σ J e·e over pairs of unit vectors, so a positive J favours parallel spins. There are 11 couplings, out to 7.5 Å, which take in those of longer bonds. Of the couplings, 2 are too small to tell from none, and taken as none. The fit has no separate term for one bond within that reach, at 7.47 Å, so its coupling is either missing or taken in by others. The fit misses the energies by 0.02 meV per spin, where those energies span 6.3 meV per spin.", "All of one atom's couplings add up to: Cu +7.12 meV. In such a sum each counts as positive where it favours this order. In the model, parallel spins lie 5.9 meV per spin above this order, with the structure held.", "This order isn't quite stable in the model, but cooling it in UppASD finds nothing that is lower by a thousandth of its energy.", "In one direction its order has next to no stiffness, since its layers or chains are hardly coupled or since couplings cancel, and a lone layer or chain of such spins never quite orders. So the Monte Carlo's figure is only an estimate: the temperature at which the order spreads across the finite sample that was simulated, or across one of its layers. Whether and where the real crystal orders would depend on its anisotropy and on quantum fluctuations, which are left out.", "The magnons are from linear spin-wave theory without anisotropy. The long waves' speed in the slowest direction couldn't be settled.", "The remaining notes are on the crystal's structure and ground state.", "The crystal lies 16 meV per atom above another structure of this formula, a measured one (COD 9009357) in space group C2/c.", "In rougher runs, whose k-points may differ, another magnetic order lies only 2.4 meV per Cu above the one that is given, and has a gap in r²SCAN+U that is about 0.3 eV narrower."]}, "run_times": {"this_property": ["r²SCAN+U single point, 9 runs (spin-polarised): from 17 s (11 atoms, 60 k-points) to 47 s (22 atoms, 36 k-points) on 4 vCPUs (AMD EPYC), summing to 4.5 min.", "r²SCAN+U single point, 11 runs (22 atoms, spin-polarised): from 11 s (45 k-points) to 24 s (40 k-points) on 16 vCPUs (AMD EPYC), summing to 2.8 min.", "UppASD, classical Heisenberg Monte Carlo temperature scan with the model's ground state and spin waves (2 spins and 20 couplings per cell, supercells of some thousands of spins): 46 s on 16 vCPUs (Intel Xeon).", "Together these used 74 vCPU-minutes."]}}